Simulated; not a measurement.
{"formula": "AgIn2F7", "space_group": "R-3m", "property": "band gap under pressure", "method": {"name": "r²SCAN, from cells of slightly less and more volume with the shape and atoms relaxed, at 0 K", "program": "dft", "known_error": "In our tests of r²SCAN on nine mostly stiff crystals without moments, the gap's dE/d ln V was on average 1.0 eV from the measured one and its dE/dP 7 meV per GPa, though a soft crystal's error per GPa can be many times that."}, "notes": ["The remaining notes are on the crystal's structure and ground state.", "r²SCAN puts Cu's and Ag's filled d levels too high, so such a compound's gap is typically 1 to 2 eV too narrow, and can close."], "structure": {"cell": {"a": 3.807, "c": 31.764}, "sites": [["Ag", "3a", 0, 0, 0], ["In", "6c", 0, 0, 0.435], ["F", "3b", 0, 0, 0.5], ["F", "6c", 0, 0, 0.0862], ["F", "6c", 0, 0, 0.2164], ["F", "6c", 0, 0, 0.3705]], "relaxed_in": "r²SCAN", "starting_structure": "a calculated one from the Alexandria database"}, "values": {"gap_slope_with_pressure_meV_per_GPa": -34.4, "gap_slope_with_log_volume_eV": 3.18, "least_direct_gap_slope_with_log_volume_eV": 3.17, "hydrostatic_bulk_modulus_GPa": 92.4}, "ground_state": {"method": "r²SCAN", "program": "dft", "energy_above_hull_meV_per_atom": 52, "band_gap_eV": 1.27, "magnetic_order": "none"}, "notes_on_the_results": {"notes": ["With 2% less and more volume (steps of 0.02 in ln V), and the shape and atoms relaxed, the pressure changes by +1.94 and −1.75 GPa, which is a bulk modulus of 92.4 GPa. Each 1% of volume changes a by 0.31% and c by 0.38%.", "The r²SCAN gap changes by −61 meV when squeezed and by +67 meV when stretched, so dE/d ln V is 3.18 eV and dE/dP is −34.4 meV per GPa.", "The gap stays direct, so the least direct gap has nearly the same slope."]}, "run_times": {"this_property": ["r²SCAN relaxation in a fixed cell, 5 runs (10 atoms, 432 k-points): from 6 s (1 step) to 11 s (5 steps) on 16 vCPUs (AMD EPYC), summing to 40 s.", "r²SCAN single point with band energies, 3 runs (10 atoms, 100 k-points, bands at 40 k-points): 7 to 9 s each on 4 vCPUs (AMD EPYC), summing to 24 s.", "Together these used 12 vCPU-minutes."]}}